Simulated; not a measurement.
{"formula": "Ca(NH3)2Br2", "space_group": "C2/m", "property": "spin–orbit splittings at the band edges", "method": {"name": "r²SCAN with spin–orbit coupling", "program": "dft", "known_error": "In our tests on 11 semiconductors with no atom heavier than tellurium, r²SCAN's split-off energies were typically 5% under the measured ones (in Carrier and Wei, arXiv:cond-mat/0403409), while its gaps are usually too narrow, and its spin splittings have had only one test against measurement (Sakano et al., arXiv:1205.3005)."}, "notes": ["The bands, and so the gap, were made self-consistent with spin–orbit coupling, with no atom moved.", "The crystal has an inversion, which with time reversal keeps every level twofold, so no band's spins are split.", "The remaining notes are on the crystal's structure and ground state.", "The gap in r²SCAN+rVV10 is typically 20 to 30% too narrow, by our tests."], "caution": "Some of these results are doubtful; see the notes after them.", "values": {"r²SCAN_gap_without_the_coupling_eV": 5.03, "r²SCAN_gap_with_the_coupling_eV": 4.97, "valence_top_at": "Γ", "conduction_bottom_at": "Γ", "valence_spin_splitting_meV": 0, "valence_spin_splitting_coefficient_α_eV_Å": 0, "conduction_spin_splitting_meV": 0, "conduction_spin_splitting_coefficient_α_eV_Å": 0}, "structure": {"cell": {"a": 13.221, "b": 4.265, "c": 6.014, "beta": 96.8}, "sites": [["Ca", "2a", 0, 0, 0], ["N", "4i", 0.1306, 0, 0.327], ["H", "4i", 0.2013, 0, 0.2751], ["H", "8j", 0.1276, 0.1888, 0.4298], ["Br", "4i", 0.3891, 0, 0.19]], "relaxed_in": "r²SCAN+rVV10", "starting_structure": "a guess, made by putting other elements into another crystal's structure, and relaxing or resizing it with learned potentials"}, "ground_state": {"method": "r²SCAN+rVV10", "program": "dft", "energy_above_hull_meV_per_atom": 0, "magnetic_order": "none"}, "notes_on_the_results": {"notes": ["Without the coupling, the valence edge at Γ has three levels within 381 meV. With it, the second pair of levels there lies 283 meV lower than the first, and the third 647 meV lower. The closest fit to one threefold level has a split-off energy of 431 meV. That doesn't count as a value, since levels so far apart may be unrelated, and fit by chance.", "Without the coupling, the conduction edge isn't a threefold level that lies clear of the other bands, so it gets no split-off energy."]}, "run_times": {"this_property": ["r²SCAN single point, 2 runs (11 atoms): 5 s (72 k-points) and 6 s (240 k-points) on 4 vCPUs (AMD EPYC).", "r²SCAN single point with band energies (11 atoms, 72 k-points, bands at 130 k-points): 4 s on 16 vCPUs (AMD EPYC).", "r²SCAN single point with band energies (11 atoms, 72 k-points, bands at 5 k-points): 6 s on 4 vCPUs (AMD EPYC).", "r²SCAN+SOC single point with band energies (11 atoms, 72 k-points, with a search for the band edges over many further k-points): 6 s on 16 vCPUs (AMD EPYC).", "Together these used 3.8 vCPU-minutes."]}}